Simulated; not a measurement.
{"formula": "C10H10Na2O8S2", "space_group": "P2_1/c", "property": "effective masses", "method": {"name": "r²SCAN+rVV10 without spin–orbit coupling or phonons, as the bare bands' conductivity masses, averaged over each edge's carriers at 300 K", "program": "The DFT code and BoltzTraP2 26.3.1"}, "notes": ["A carrier's mass is the harmonic mean over directions.", "The distance to the next band is the least at one k-point, among the states within 0.1 eV of the edge.", "Values are capped at 50 mₑ. A heavier mass is only rough, and the interpolation's noise can make it far too light.", "Coordinates of k are in the reciprocal axes of the conventional cell.", "The remaining notes are on the crystal's structure and ground state.", "The gap in r²SCAN+rVV10 is typically 20 to 30% too narrow, by our tests."], "caution": "Some of these results are doubtful; see the notes after them.", "structure": {"cell": {"a": 11.388, "b": 5.481, "c": 10.557, "beta": 97.23}, "sites": [["Na", "4e", 0.0874, 0.0976, 0.1599], ["H", "4e", 0.1227, 0.1456, 0.8806], ["H", "4e", 0.1336, 0.5798, 0.2943], ["H", "4e", 0.3156, 0.237, 0.8662], ["H", "4e", 0.3201, 0.5635, 0.6419], ["H", "4e", 0.4674, -0.0196, 0.7919], ["C", "4e", 0.3529, 0.6298, 0.0273], ["C", "4e", 0.3865, 0.6787, 0.6076], ["C", "4e", 0.4077, 0.2232, 0.3968], ["C", "4e", 0.4385, 0.0247, 0.4802], ["C", "4e", 0.4929, 0.1326, 0.8545], ["O", "4e", 0.0922, 0.0752, 0.7979], ["O", "4e", 0.1351, 0.7354, 0.5424], ["O", "4e", 0.1745, 0.1692, 0.5173], ["O", "4e", 0.1833, 0.6077, 0.8395], ["S", "4e", 0.1994, 0.5813, 0.9792]], "relaxed_in": "r²SCAN+rVV10", "starting_structure": "a measured one from the Crystallography Open Database"}, "values": {"electron_mass_mₑ": 3.4, "electron_masses_by_direction_mₑ": {"along b": 1.1, "along c": "over 50", "normal to the bc plane": "over 50"}, "electron_density_of_states_mass_mₑ": 9.7, "effective_density_of_conduction_states_at_300_K_per_cm3": 7.6e+20, "conduction_bottom_at": "zone-boundary point k = (0, 0.5, 0.5)", "distance_to_the_next_conduction_band_eV": 0.0, "hole_mass_mₑ": 4.8, "hole_masses_by_direction_mₑ": {"along b": 1.6, "along c": "over 50", "normal to the bc plane": "over 50"}, "hole_density_of_states_mass_mₑ": 11, "effective_density_of_valence_states_at_300_K_per_cm3": 9.1e+20, "valence_top_at": "zone-boundary point k = (0.5, 0.5, −0.5)", "distance_to_the_next_valence_band_eV": 0.0}, "ground_state": {"method": "r²SCAN+rVV10", "program": "dft", "energy_above_hull_meV_per_atom": 147, "magnetic_order": "none"}, "notes_on_the_results": {"notes": ["The conduction band comes within 0.02 eV of its bottom at the zone-boundary point k = (0.5, 0.5, −0.5) too.", "Electrons, whose edge lies at the zone-boundary point k = (0, 0.5, 0.5): 1.15 mₑ along b, 66 along c and over 13000 normal to the bc plane, with a harmonic mean of 3.40. Their band comes within 0.02 eV of that edge at the zone-boundary point k = (0.5, 0.5, −0.5), where the gap counts as direct. Their density-of-states mass, with all bands and valleys, is 9.74 mₑ. Two bands meet at the edge, to within 5 meV.", "Holes, whose edge lies at the zone-boundary point k = (0.5, 0.5, −0.5): 1.63 mₑ along b, 94 along c and 7200 normal to the bc plane, with a harmonic mean of 4.80. Their density-of-states mass, with all bands and valleys, is 11.0 mₑ. Two bands meet at the edge, to within 5 meV.", "The remaining notes are on the crystal's structure and ground state.", "Its volume ends 5% smaller than in the measured structure from which it began."], "on_the_method": {"known_error": "We have no test on bands as narrow as its electrons' and holes', whose masses depend strongly on the functional, and whose real carriers often hop as small polarons."}}, "run_times": {"this_property": ["r²SCAN+rVV10 single point with band energies, 6 runs (64 atoms, 16 k-points): from 9 s (bands at 2 k-points) to 66 s (bands at 320 k-points) on 16 vCPUs (AMD EPYC), summing to 4.0 min.", "BoltzTraP2, band interpolation and Boltzmann transport (64 atoms, 4 bands, 442 irreducible k-points): 3 s on 4 vCPUs (AMD EPYC).", "Together these used 65 vCPU-minutes."]}}